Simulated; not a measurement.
{"reaction": "[Zn(H₂O)₆]²⁺ + C₂H₃N₄⁻ ⇌ [Zn(C₂H₃N₄)(H₂O)₅]⁺ + H₂O", "what": "Binding of C₂H₃N₄⁻, to give Zn(II) with 1 × 3-amino-1,2,4-triazole, at a net charge of +1", "ligand": {"name": "3-amino-1,2,4-triazole", "as_a_neutral_molecule": "C₂H₄N₄", "SMILES_without_its_movable_protons,_and_with_its_donors_numbered": "c1[n:3]c(N)[n-:1][n:2]1"}, "about": "An equilibrium in water at 25 °C and infinite dilution, of the sort that decides what wet etches, cleans and polishes dissolve and keep in solution. A complex here has one central atom, and is given in its lowest form found, with whatever number of bound waters that has. Ions and ligands are crossed to fill series, so many of these species would really precipitate, polymerise or react further, or form too slowly to be seen, and none of that is considered.", "series": ["Binding of C₂H₃N₄⁻, to give M(II) with 1 × 3-amino-1,2,4-triazole, at a net charge of +1", "Binding of L, with a charge of −1, to give Zn(II) with 1 × L, at a net charge of +1", "Binding of C₂H₃N₄⁻, to give Zn(II) with n × 3-amino-1,2,4-triazole, at a net charge of +2 − n"], "method": {"solvent": "There are two models of the water, both inside a continuum. The fuller one gives each solute 12 explicit outer waters, beyond any that are bound to its centre. The other has no outer waters. The continuum has no hydrogen bonds, and hydrates small or highly charged ions too weakly, so without outer waters a reaction that neutralises charge is often too favourable by many powers of ten.", "structures": "The learned potential OrbMol-v2, with a cheap continuum and corrections from DFT, searched the number of bound waters, the donors, the protons' places, the shape and the conformation. The lowest forms were then relaxed in B3LYP-D4 by PySCF, in C-PCM water with SMD's radii, with def2-SVP on H to F, def2-TZVP on heavier atoms (less the main groups' f functions), and diffuse functions on N, chalcogens and halogens. They were ranked by their free energy in ωB97M-V, the main method, less 8 kJ/mol for each bound water, which is our estimate of its gain from outer waters. The lowest was given outer waters, as were any close second and any likely form with one or two more bound waters, which may last only among outer ones. The lowest of those was then taken, by that method and the potential's vibrations, or by DFT's own where those were in doubt. It's used in every method. The model with no outer waters uses the form from which that cluster was begun, which needn't be its own lowest. Except under its clusters, a species is described below as it is with no outer waters.", "outer_waters": "The learned potential searched about 250 arrangements of the outer waters on that form, and B3LYP-D4 relaxed the whole of the likeliest cluster in which the solute keeps its protons and ligands. Its vibrations are from one-sided differences of DFT's forces, less the potential's estimate of their anharmonic error. A solute X has the chemical potential of X(H₂O)₁₂, less that of (H₂O)₁₂ at a twelfth of the liquid's concentration. One minimum so stands for the liquid's many arrangements. Bound waters may come off as it relaxes, which leaves more than 12 outer ones, and those further ones are subtracted at water's own chemical potential. The solute's conformation isn't searched again among the waters, so it may keep an inner hydrogen bond that they would really open. A free ligand, or an ion with only water's ligands, usually has the mean of two or three independent searches. Any CCSD(T) value with outer waters is ωB97M-V's, plus what CCSD(T) changes in the reaction without them, in which each proton is for this counted as H₃O⁺ less H₂O. There is none if a species has another form among the waters.", "free_energies": "All methods share the terms for nuclear motion: a rigid rotor with B3LYP-D4's unscaled harmonic vibrations, from differences of its forces, with Grimme's free-rotor entropy for modes under about 100 cm⁻¹. Small imaginary wavenumbers, which waters' nearly free turns often give, count as real. The terms include the spin's multiplicity and the symmetry number, which for a complex and its clusters is that of its donors on the nearest ideal polyhedron, halved if it's chiral and its ligand isn't. A linear complex has the whole molecule's, if that is larger. Other forms, conformers and orbital degeneracy aren't counted. Solutes are at 1 mol/L, and water is the pure liquid.", "energies": "Final energies are single points by PySCF, in the def2-TZVPD basis with density fitting, in SMD's continuum of water at 25 °C, with SMD18's radii for Br and I and at least 2 Å for each metal. Elements past Kr have def2's scalar-relativistic core potentials, and there is no other relativity, no spin–orbit coupling and no counterpoise correction. The second continuum is C-PCM, with 1.2 times the van der Waals radii (1.32 Å for H, and at least 2.4 Å for metals) and no surface tensions. The values in a vacuum are on the same structures. There most ions with two or more negative charges don't bind their last electrons, which only the basis holds in. CCSD(T) is a composite estimate of its basis limit in a vacuum, with ωB97M-V's solvation energy added: Hartree–Fock in quadruple zeta, MP2's correlation extrapolated from triple and quadruple zeta (both by PySCF), and Psi4's DLPNO-CCSD(T) less its local MP2 in triple zeta, with its normal cut-offs, but for a tight one on pairs and looser ones on triples. The bases are jun-cc-pV(n+d)Z for H, B to F and Al to Cl, cc-pwCVnZ for the d block, and aug-cc-pwCVnZ less its highest diffuse shell for the heavier p block, with core potentials from Cu on. The d block's outer cores and the heavier p block's d shells are correlated, and other cores are frozen. On 14 small reactions of ours, the local approximation was 0.014 eV (0.6% of their mean size) from canonical CCSD(T) on average, and at most 0.04 eV (3%), and bound every complex a little too weakly.", "water": "With outer waters, a water molecule's chemical potential is the step from (H₂O)₁₂ to (H₂O)₁₃, by the means of about 16 searches of each. Without them, it's that of one molecule in the continuum, at 55.34 mol/L.", "properties": "Charges, spins and Wiberg's bond orders are of ωB97M-V's orbitals in SMD, in intrinsic atomic orbitals that are built on the free atoms' Hartree–Fock orbitals. The frontier levels are that calculation's too, where the lowest empty one is often a diffuse state, and the dipole is about the centre of mass.", "tests": "Of 464 species that were searched again with twice the starts, 13 came out over 14 kJ/mol lower with outer waters, which is 2.5 powers of ten in a constant, and 13 as much higher. The largest fall was 25 kJ/mol. Of 925 searches of outer waters on ions that had several, 1 ended over 25 kJ/mol above their middle one, or the lower of two. Such a stray is left out, but wouldn't be noticed in a complex with a ligand, which nearly always has only one. In 189 reactions with no outer waters, ωB97M-V/def2-QZVPPD was 2.9 kJ/mol from the main method on average (4.2% of their free energies' mean size). In 189 reactions with no outer waters, ωB97M-V by Psi4 was 0.9 kJ/mol from the main method on average (1.3% of their free energies' mean size).", "runs": "The runs below include those on rival forms, whose warnings needn't apply to the forms that are used."}, "results": [{"model": "with 12 outer waters", "equation": "[Zn(H₂O)₆]²⁺ + C₂H₃N₄⁻ ⇌ [Zn(C₂H₃N₄)(H₂O)₅]⁺ + H₂O", "known_error": "Against 553 binding constants that were measured, or follow from measured constants, ωB97M-V's values with 12 outer waters were 2.5 powers of ten off on average (50% of their mean size), with a mean error of +1.8. The other methods' average misses were: PBE0-D3(BJ) 3.3, r²SCAN-D4 2.9, CCSD(T) 2.5 (on 131). Between like-charged cases that differ only in the ion or the ligand, the 2741 changes were off by 67% of their measured mean size, and 92% of the 1754 of a power of ten or more had the right sign. Within one oxidation state, the 2708 changes were off by 67% of their measured mean size, and 92% of the 1736 of a power of ten or more had the right sign. The check of ωB97M-V, whose marks were 2 powers of ten, 50% and 85%, was missed. For the 270 with a ligand that we class, like this one, as binding by one donor, the mean error was +0.3, with a standard deviation of 1.9. For the 137 with this case's charges, the mean error was +1.3, with a standard deviation of 2.0. For the 45 with this ion, the mean error was +2.7, with a standard deviation of 2.1. Too few have this ligand to give an error for those.", "scatter": "Independent searches of one solute's outer waters scatter by about 6 kJ/mol, which here is a standard deviation of about 1.3 in the value.", "log₁₀ K of binding": {"ωB97M-V": 6.3, "PBE0-D3(BJ)": 5.7, "r²SCAN-D4": 5.6, "CCSD(T)": 6.0}, "agreement": "The 4 methods agree in sign, and span 0.7, or 11% of ωB97M-V's value. They share the structures and the model of the water, whose errors aren't in that spread."}, {"model": "with no outer waters", "equation": "[Zn(H₂O)₆]²⁺ + C₂H₃N₄⁻ ⇌ [Zn(C₂H₃N₄)(H₂O)₅]⁺ + H₂O", "known_error": "Against 553 binding constants that were measured, or follow from measured constants, ωB97M-V's values with no outer waters were 9.3 powers of ten off on average (185% of their mean size), with a mean error of +9.3. The other methods' average misses were: PBE0-D3(BJ) 10.0, r²SCAN-D4 10.1, LC-ωPBE-D3(BJ) 10.4, CCSD(T) 9.1 (on 188). Between like-charged cases that differ only in the ion or the ligand, the 2741 changes were off by 121% of their measured mean size, and 93% of the 1754 of a power of ten or more had the right sign. Within one oxidation state, the 2708 changes were off by 120% of their measured mean size, and 93% of the 1736 of a power of ten or more had the right sign. The check of ωB97M-V, whose marks were 2 powers of ten, 50% and 85%, was missed. For the 270 with a ligand that we class, like this one, as binding by one donor, the mean error was +6.9, with a standard deviation of 5.1. For the 137 with this case's charges, the mean error was +7.7, with a standard deviation of 4.2. For the 45 with this ion, the mean error was +8.0, with a standard deviation of 5.3. Too few have this ligand to give an error for those.", "log₁₀ K of binding": {"ωB97M-V": 8.7, "PBE0-D3(BJ)": 10.1, "r²SCAN-D4": 9.3, "LC-ωPBE-D3(BJ)": 9.9, "CCSD(T)": 8.3}, "agreement": "The 5 methods agree in sign, and span 1.8, or 21% of ωB97M-V's value. They share the structures and the model of the water, whose errors aren't in that spread.", "in_another_continuum": {"ωB97M-V in C-PCM": 12.0}}], "free_energy's_parts_kJ_per_mol": {"ωB97M-V energy in a vacuum": -902.8, "ωB97M-V SMD solvation": 823.7, "B3LYP-D4 nuclear motion, with spin and symmetry": 29.6, "total with no outer waters": -49.4, "ωB97M-V change to the model with outer waters": 13.4, "total with 12 outer waters": -36.0}, "species": [{"species": "[Zn(H₂O)₆]²⁺", "spin": "singlet", "coordination_number": 6, "shape": "octahedral", "bonds_to_the_centre": [{"donor": "H₂O", "B3LYP-D4_lengths_Å": [2.12, 2.12, 2.121, 2.125, 2.128, 2.128], "ωB97M-V_bond_orders": [0.11, 0.11, 0.11, 0.11, 0.11, 0.11]}], "ωB97M-V_charges_e": {"Zn": 1.58, "H₂O, on average": 0.07}, "most_positive_proton": {"on": "O", "ωB97M-V_charge_e": 0.436, "B3LYP-D4_bond_length_Å": 0.971}, "ωB97M-V_levels_eV": {"highest filled": -12.048, "lowest empty": 0.319}, "ωB97M-V_dipole_D": 6.14, "ωB97M-V_SMD_solvation_energy_kJ_per_mol": -912.2, "CCSD_T1_diagnostic": 0.0096, "B3LYP-D4_zero_point_energy_kJ_per_mol": 382.4, "B3LYP-D4_symmetric_stretch_of_the_bonds_to_the_centre_cm⁻¹": 347, "symmetry_number": 24, "searched": {"relaxations by the learned potential": 264, "constitutions ranked by DFT": 9, "forms that DFT began to relax": 6}, "other_forms": [{"form": "[Zn(H₂O)₅]²⁺", "spin": "singlet", "shape": "trigonal bipyramidal", "donors": {"H₂O": 5}, "free_energy_above_it_with_no_outer_waters_kJ_per_mol": {"ωB97M-V": 15.4, "PBE0-D3(BJ)": 12.4, "r²SCAN-D4": 18.5, "LC-ωPBE-D3(BJ)": 10.0}}], "its_clusters_with_outer_waters": [{"hydrogen_bonds_given_to_the_outer_waters": 12, "hydrogen_bonds_taken_from_them": 5, "ωB97M-V_charge_on_them_e": 0.56, "B3LYP-D4_bonds_to_the_centre_Å": {"H₂O": [2.102, 2.126, 2.15, 2.161, 2.169, 2.171]}, "ωB97M-V_chemical_potential_less_that_with_no_outer_waters_kJ_per_mol": -14.2}, {"hydrogen_bonds_given_to_the_outer_waters": 12, "hydrogen_bonds_taken_from_them": 5, "ωB97M-V_charge_on_them_e": 0.54, "B3LYP-D4_bonds_to_the_centre_Å": {"H₂O": [2.125, 2.137, 2.139, 2.141, 2.162, 2.184]}, "ωB97M-V_chemical_potential_less_that_with_no_outer_waters_kJ_per_mol": -15.3}, {"hydrogen_bonds_given_to_the_outer_waters": 11, "hydrogen_bonds_taken_from_them": 4, "ωB97M-V_charge_on_them_e": 0.56, "B3LYP-D4_bonds_to_the_centre_Å": {"H₂O": [2.119, 2.123, 2.126, 2.138, 2.162, 2.198]}, "ωB97M-V_chemical_potential_less_that_with_no_outer_waters_kJ_per_mol": -17.9}]}, {"species": "C₂H₃N₄⁻", "spin": "singlet", "most_positive_proton": {"on": "N", "ωB97M-V_charge_e": 0.317, "B3LYP-D4_bond_length_Å": 1.018}, "ωB97M-V_most_negative_donor's_charge_e": -0.63, "ωB97M-V_levels_eV": {"highest filled": -7.702, "lowest empty": 1.416}, "ωB97M-V_dipole_D": 4.7, "ωB97M-V_SMD_solvation_energy_kJ_per_mol": -287.4, "CCSD_T1_diagnostic": 0.0137, "B3LYP-D4_zero_point_energy_kJ_per_mol": 166.2, "symmetry_number": 1, "searched": {"relaxations by the learned potential": 132, "constitutions ranked by DFT": 1, "forms that DFT began to relax": 2}, "its_clusters_with_outer_waters": [{"hydrogen_bonds_given_to_the_outer_waters": 1, "hydrogen_bonds_taken_from_them": 5, "ωB97M-V_charge_on_them_e": -0.44, "ωB97M-V_chemical_potential_less_that_with_no_outer_waters_kJ_per_mol": -9.5}, {"hydrogen_bonds_given_to_the_outer_waters": 2, "hydrogen_bonds_taken_from_them": 5, "ωB97M-V_charge_on_them_e": -0.41, "ωB97M-V_chemical_potential_less_that_with_no_outer_waters_kJ_per_mol": -6.8}, {"hydrogen_bonds_given_to_the_outer_waters": 2, "hydrogen_bonds_taken_from_them": 6, "ωB97M-V_charge_on_them_e": -0.43, "ωB97M-V_chemical_potential_less_that_with_no_outer_waters_kJ_per_mol": -11.6}]}, {"species": "[Zn(C₂H₃N₄)(H₂O)₅]⁺", "spin": "singlet", "coordination_number": 6, "shape": "octahedral", "opposite_each_other": ["H₂O and H₂O", "H₂O and H₂O", "H₂O and ring N (like atom 1) of C₂H₃N₄"], "bonds_to_the_centre": [{"donor": "ring N (like atom 1) of C₂H₃N₄", "B3LYP-D4_lengths_Å": [2.047], "ωB97M-V_bond_orders": [0.19]}, {"donor": "H₂O", "B3LYP-D4_lengths_Å": [2.134, 2.136, 2.177, 2.19, 2.196], "ωB97M-V_bond_orders": [0.12, 0.11, 0.1, 0.09, 0.09]}], "ωB97M-V_charges_e": {"Zn": 1.55, "C₂H₃N₄": -0.7, "H₂O, on average": 0.03}, "most_positive_proton": {"on": "O", "ωB97M-V_charge_e": 0.434, "B3LYP-D4_bond_length_Å": 0.972}, "ωB97M-V_levels_eV": {"highest filled": -9.155, "lowest empty": 0.432}, "ωB97M-V_dipole_D": 14.26, "ωB97M-V_SMD_solvation_energy_kJ_per_mol": -345.1, "CCSD_T1_diagnostic": 0.0117, "B3LYP-D4_zero_point_energy_kJ_per_mol": 495.4, "symmetry_number": 4, "searched": {"relaxations by the learned potential": 176, "constitutions ranked by DFT": 32, "forms that DFT began to relax": 9}, "other_forms": [{"form": "[Zn(C₂H₄N₄)(OH)(H₂O)₃]⁺", "spin": "singlet", "shape": "trigonal bipyramidal", "donors": {"ring N (like atom 3) of C₂H₄N₄": 1, "H₂O": 3, "OH": 1}, "the_ligands'_movable_protons_are_on": {"ring N (like atom 1)": 1}, "free_energy_above_it_with_no_outer_waters_kJ_per_mol": {"ωB97M-V": -8.3, "PBE0-D3(BJ)": -12.3, "r²SCAN-D4": -9.3, "LC-ωPBE-D3(BJ)": -21.4}}, {"form": "[Zn(C₂H₄N₄)(OH)(H₂O)₂]⁺", "spin": "singlet", "shape": "tetrahedral", "donors": {"ring N (like atom 3) of C₂H₄N₄": 1, "OH": 1, "H₂O": 2}, "the_ligands'_movable_protons_are_on": {"ring N (like atom 1)": 1}, "free_energy_above_it_with_no_outer_waters_kJ_per_mol": {"ωB97M-V": -10.5, "PBE0-D3(BJ)": -17.3, "r²SCAN-D4": -6.9, "LC-ωPBE-D3(BJ)": -29.9}}], "B3LYP-D4_harmonic_wavenumbers_cm⁻¹": "33i 37 41 50 76 90 100 107 109 128 142 148 158 186 194 209 217 246 265 288 295 310 327 375 395 397 425 445 480 512 520 547 569 626 696 725 743 890 892 913 984 1018 1102 1148 1184 1232 1318 1407 1513 1532 1573 1576 1583 1585 1591 1631 3084 3236 3254 3476 3560 3747 3752 3754 3799 3803 3820 3830 3832", "B3LYP-D4_atoms_Å": "Zn 0.000 0.000 0.000; C -2.302 2.945 1.631; N -2.098 2.349 2.831; C -1.413 1.247 2.490; N -0.934 0.249 3.368; N -1.203 1.169 1.172; N -1.791 2.266 0.609; H -2.836 3.887 1.502; H -0.749 0.639 4.293; H -1.627 -0.496 3.490; O 1.684 1.406 0.095; O 0.865 -0.982 1.688; O -1.542 -1.511 -0.284; O -0.708 1.255 -1.649; O 1.120 -1.217 -1.349; H 2.532 0.994 0.326; H 1.846 1.861 -0.747; H 0.324 -0.618 2.452; H 0.733 -1.943 1.704; H -1.514 -1.966 -1.140; H -2.441 -1.152 -0.213; H -1.274 1.857 -1.092; H -1.316 0.807 -2.257; H 1.406 -0.746 -2.149; H 1.935 -1.576 -0.961", "forms_compared_with_outer_waters": {"about": "Each is from its own search, and as DFT left it. Their free energies are by ωB97M-V and the learned potential's vibrations, and are unsure by about 10 kJ/mol. ", "forms": [{"form": "[Zn(C₂H₃N₄)(H₂O)₅]⁺", "spin": "singlet", "shape": "octahedral", "donors": {"ring N (like atom 1) of C₂H₃N₄": 1, "H₂O": 5}, "free_energy_kJ_per_mol": 0}, {"form": "[Zn(C₂H₄N₄)(OH)(H₂O)₃]⁺", "spin": "singlet", "shape": "trigonal bipyramidal", "donors": {"ring N (like atom 3) of C₂H₄N₄": 1, "H₂O": 3, "OH": 1}, "the_ligands'_movable_protons_are_on": {"ring N (like atom 1)": 1}, "free_energy_kJ_per_mol": 5}]}, "its_clusters_with_outer_waters": [{"hydrogen_bonds_given_to_the_outer_waters": 9, "hydrogen_bonds_taken_from_them": 7, "ωB97M-V_charge_on_them_e": 0.17, "B3LYP-D4_bonds_to_the_centre_Å": {"ring N (like atom 1) of C₂H₃N₄": [2.073], "H₂O": [2.145, 2.165, 2.165, 2.2, 2.221]}, "ωB97M-V_chemical_potential_less_that_with_no_outer_waters_kJ_per_mol": -20.8}], "the_first_cluster's_B3LYP-D4_atoms_Å": "Zn 0.000 0.000 0.000; C -3.277 1.589 2.032; N -2.412 1.649 3.069; C -1.256 1.236 2.513; N -0.054 1.100 3.196; N -1.398 0.923 1.222; N -2.716 1.172 0.904; H -4.329 1.865 2.100; H 0.735 1.501 2.683; H -0.098 1.459 4.148; O 1.398 1.527 0.561; O 0.909 -1.102 1.701; O -1.269 -1.709 -0.395; O -0.481 1.044 -1.834; O 1.453 -1.007 -1.309; H 2.320 1.434 0.223; H 1.082 2.433 0.317; H 0.652 -0.589 2.500; H 0.491 -1.999 1.783; H -0.987 -2.149 -1.234; H -2.198 -1.407 -0.570; H -1.050 1.832 -1.659; H -1.002 0.480 -2.463; H 1.828 -0.329 -1.920; H 2.217 -1.364 -0.818; O -2.743 2.465 5.682; H -2.631 2.191 4.728; H -2.526 3.408 5.696; O -1.940 -0.591 -3.436; H -1.995 -0.384 -4.381; H -1.400 -1.412 -3.368; O -0.245 -3.543 1.444; H -0.795 -3.055 0.795; H 0.519 -3.871 0.915; O 0.346 -5.333 -2.749; H 0.312 -5.770 -1.884; H 1.214 -5.575 -3.111; O -0.228 -2.639 -2.740; H -0.011 -3.601 -2.755; H 0.558 -2.179 -2.372; O 2.043 -4.191 -0.023; H 1.806 -4.143 -0.962; H 2.564 -3.378 0.148; O -2.083 3.091 -1.044; H -2.552 2.501 -0.406; H -2.764 3.514 -1.588; O -3.632 -0.554 -1.068; H -3.232 -0.344 -1.934; H -3.384 0.189 -0.456; O 0.329 3.969 0.016; H 0.800 4.496 -0.647; H -0.546 3.771 -0.388; O 2.128 1.202 -2.762; H 2.200 1.142 -3.727; H 1.177 1.374 -2.572; O 3.349 -1.667 0.628; H 2.627 -1.426 1.256; H 4.110 -1.941 1.160; O 3.902 1.008 -0.461; H 3.525 1.019 -1.362; H 3.853 0.073 -0.174"}], "run_times": ["a search by a learned potential (OrbMol-v2, with a cheap continuum), with single points by B3LYP-D4 in C-PCM water in PySCF, 3 runs (3 to 22 atoms): 18 to 226 s each on 8 vCPUs (AMD EPYC).", "relaxation of the likeliest forms by B3LYP-D4 in C-PCM water, in PySCF, 2 runs (19 to 25 atoms): 412 to 974 s each on 8 vCPUs (AMD EPYC).", "a search by a learned potential (OrbMol-v2, with a cheap continuum), with single points and forces by B3LYP-D4 in C-PCM water in PySCF, 2 runs (19 to 25 atoms): 164 to 801 s each on 8 vCPUs (AMD EPYC).", "relaxation of the likeliest forms by B3LYP-D4 in C-PCM water, in PySCF, 2 runs (3 to 9 atoms): 17 to 46 s each on 4 vCPUs (AMD EPYC).", "vibrations by B3LYP-D4 in C-PCM water, in PySCF, 2 runs (3 to 9 atoms): 5 to 106 s each on 4 vCPUs (AMD EPYC).", "def2-TZVPD single points in PySCF, in four functionals in SMD water, and in ωB97M-V also in C-PCM and a vacuum, 9 runs (3 to 25 atoms): 11 to 1,011 s each on 4 vCPUs (AMD EPYC, Intel Xeon).", "vibrations by B3LYP-D4 in C-PCM water, in PySCF, 5 runs (16 to 25 atoms): 155 to 624 s each on 16 vCPUs (AMD EPYC).", "a search of outer waters by a learned potential (OrbMol-v2, with a cheap continuum), 8 runs (45 to 61 atoms): 541 to 1,822 s each on 32 vCPUs (AMD EPYC, Intel Xeon).", "relaxation with outer waters by B3LYP-D4 in C-PCM water, in PySCF, 8 runs (45 to 61 atoms): 296 to 1,274 s each on 16 vCPUs (AMD EPYC, Intel Xeon).", "vibrations with outer waters by B3LYP-D4 in C-PCM water, in PySCF, 12 runs (45 to 61 atoms): 1,395 to 3,191 s each on 32 vCPUs (AMD EPYC, Intel Xeon).", "def2-TZVPD single points in PySCF, in three functionals in SMD water, 6 runs (45 to 55 atoms): 493 to 1,275 s each on 16 vCPUs (AMD EPYC, Intel Xeon).", "def2-TZVPD single points in PySCF, in three functionals in SMD water, 2 runs (58 to 61 atoms): 889 to 947 s each on 32 vCPUs (AMD EPYC)."]}